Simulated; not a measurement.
{"formula": "NdBO3", "space_group": "P-1", "property": "lattice thermal conductivity", "of": {"temperature_K": 600}, "method": {"name": "the phonons' Boltzmann equation with three-phonon, four-phonon and isotope scattering, and wave-like tunnelling between branches, on forces from r²SCAN", "program": "Our DFT code, phono3py 4.13 and FourPhonon 1.3, with our own scripts for the force constants", "known_error": "In our test of r²SCAN near 300 K on 7 crystals with such strongly damped phonons, it was typically a factor of 1.4 from the measured value, and mostly too low."}, "notes": ["The conductivity is a mean over directions, for the perfect lattice as it is at 0 K, whether or not that survives to this temperature.", "The force constants were fitted to the forces in 142 randomly displaced supercells, with Born charges found by perturbation theory in our DFT code with r²SCAN.", "The strongest bonds set the cubic forces' share, which says little of a loosely held atom.", "The carriers' medians are weighted by the heat that each mode carries, and that of the free path needn't be the product of the other two. These medians follow whichever modes still carry the heat, so more scattering can raise them.", "Branches are counted from the lowest at each wavevector.", "The phonons' mesh has 343 wavevectors, and a listed mode's share of the heat is that of all its equivalent wavevectors together. The modes nearest Γ also stand for the longer waves that the mesh misses, so their shares, and those of the lowest frequencies, depend on the mesh. The four-phonon rates are sampled at random, so the lifetime and share of a mode that is scattered mostly that way can be far off.", "Tunnelling between branches is in the conductivity, and is left out of the shares of the heat and of the medians.", "The 4f levels of Nd, which scatter phonons and hold heat in a real crystal, are left out.", "An element's sites are numbered in the order in which the structure lists them.", "Wavevectors q are in the reciprocal axes of the conventional cell.", "Our tests of these vibrations against measurement had no crystal with a partly filled 4f shell in the core.", "The remaining notes are on the crystal's structure and ground state.", "A real form can lie above another if it is made at high pressure or temperature. DFT can also misrank two forms, as r²SCAN puts rutile above anatase, and hcp Co above bcc.", "Nd is calculated as trivalent, with its 4f electrons held in the core, so their moment and levels are left out. Its PAW file is pslibrary's, regenerated with an added f projector that was set by agreement with VASP.", "The gap in r²SCAN is usually too narrow, but the 4f levels that are left out, above all Pr's and Tb's, can really lie inside a wide gap, and make the real one narrower still."], "caution": "Some of these results are doubtful; see the notes after them.", "values": {"conductivity_W_per_m_K": 1.5, "conductivity_by_axis_W_per_m_K": {"a": 1.6, "b": 1.5, "c": 1.6}, "principal_conductivities_W_per_m_K": [1.1, 1.6, 1.8], "isotopically_pure_conductivity_W_per_m_K": 1.5, "conductivity_in_100_nm_grains_W_per_m_K": 1.4, "conductivity_by_axis_within_one_100_nm_grain_W_per_m_K": {"a": 1.4, "b": 1.4, "c": 1.5}, "frequency_below_which_heat_is_carried_in_100_nm_grains_cm-1": {"50%": 65, "90%": 252}, "percent_of_heat_by_the_lowest_three_branches_in_100_nm_grains": 64, "lattice_thermal_diffusivity_mm2_per_s": 0.51, "isochoric_heat_capacity_MJ_per_m3_K": 2.91, "heat_carriers": {"median_free_path_nm": 5.3, "median_speed_km_per_s": 2.8, "median_lifetime_ps": 1.6, "percent_of_heat_capacity_that_carries_half_the_heat": 0.83}, "frequency_below_which_heat_is_carried_cm-1": {"50%": 61, "90%": 232}, "percent_of_heat_by_frequency_cm-1": {"0 to 50": 39, "50 to 100": 32, "100 to 150": 12, "150 to 200": 6, "200 to 250": 2, "250 to 300": 2, "300 to 350": 2, "over 350": 5}, "percent_of_heat_by_branch": {"1": 19, "2": 33, "3": 15, "4": 3, "5": 3, "6": 2, "7 to 60": 24}, "modes_that_carry_the_most_heat": [{"branch": 3, "at": "q = (1/7, 0, 0)", "equivalent_wavevectors": 2, "frequency_cm-1": 44, "speed_km_per_s": 6.5, "lifetime_ps": 4.7, "percent_of_heat": 3.6}, {"branch": 2, "at": "q = (0, 0, 1/7)", "equivalent_wavevectors": 2, "frequency_cm-1": 24, "speed_km_per_s": 3.2, "lifetime_ps": 18, "percent_of_heat": 3.2}, {"branch": 2, "at": "q = (1/7, −1/7, 0)", "equivalent_wavevectors": 2, "frequency_cm-1": 34, "speed_km_per_s": 3.7, "lifetime_ps": 10, "percent_of_heat": 2.6}, {"branch": 2, "at": "q = (0, 1/7, 0)", "equivalent_wavevectors": 2, "frequency_cm-1": 18, "speed_km_per_s": 2.4, "lifetime_ps": 22, "percent_of_heat": 2.3}, {"branch": 2, "at": "q = (1/7, 0, −1/7)", "equivalent_wavevectors": 2, "frequency_cm-1": 36, "speed_km_per_s": 3.9, "lifetime_ps": 7.1, "percent_of_heat": 2.0}, {"branch": 3, "at": "q = (0, 1/7, 0)", "equivalent_wavevectors": 2, "frequency_cm-1": 49, "speed_km_per_s": 6.2, "lifetime_ps": 2.6, "percent_of_heat": 1.8}, {"branch": 3, "at": "q = (0, 0, 1/7)", "equivalent_wavevectors": 2, "frequency_cm-1": 49, "speed_km_per_s": 6.2, "lifetime_ps": 2.5, "percent_of_heat": 1.8}, {"branch": 1, "at": "q = (0, 0, 1/7)", "equivalent_wavevectors": 2, "frequency_cm-1": 15, "speed_km_per_s": 2.2, "lifetime_ps": 17, "percent_of_heat": 1.5}], "heat_capacity_weighted_anharmonic_linewidth_percent_of_frequency": 6.1, "cubic_forces_at_classical_thermal_displacements_percent_of_harmonic": 19, "four_phonon_percent_of_heat_carrying_phonons_scattering": 26, "tunnelling_percent_of_conductivity": 35}, "structure": {"cell": {"a": 6.313, "b": 6.576, "c": 6.576, "alpha": 93.77, "beta": 107.98, "gamma": 107.18}, "sites": [["Nd", "2i", 0.0627, 0.3475, 0.2711], ["Nd", "2i", 0.4365, 0.215, 0.8093], ["B", "2i", 0.0233, 0.7864, 0.2423], ["B", "2i", 0.4954, 0.2742, 0.2745], ["O", "2i", 0.0265, 0.0268, 0.767], ["O", "2i", 0.0877, 0.3601, 0.6469], ["O", "2i", 0.1481, 0.7171, 0.1301], ["O", "2i", 0.3753, 0.8308, 0.799], ["O", "2i", 0.3794, 0.3843, 0.1284], ["O", "2i", 0.4629, 0.2705, 0.4684]], "relaxed_in": "r²SCAN", "starting_structure": "a measured one from the Crystallography Open Database"}, "ground_state": {"method": "r²SCAN", "program": "our DFT code", "energy_above_hull_meV_per_atom": 6, "magnetic_order_without_4f_moments": "none"}, "notes_on_the_results": {"notes": ["The direction of the lowest principal value lies 32° from the normal to b and c.", "The conductivity would be 29% higher without four-phonon scattering, and unchanged in the relaxation-time approximation.", "Our own correction for the longest sound waves, which phono3py's mesh samples poorly, gives 9% of the conductivity.", "The grains' walls are taken to scatter every phonon. The conductivity in grains includes 0.51 W/(m K) of tunnelling, which was calculated again with the walls' scattering added to the modes' widths. The values by axis within one grain include tunnelling.", "Tunnelling isn't calculated again for the mean values without four-phonon scattering and with one isotope of each element, but is held at 0.51 W/(m K).", "By the fitted force constants, the lowest optical mode at Γ is 77 cm⁻¹, with 75% of its kinetic energy on Nd (60% on Nd1 and 16% on Nd2) and 22% on O (14% on O6); and the lowest mode of the waves that double the cell, at q = (0, 0, 1/2), is 38 cm⁻¹, with 77% of its kinetic energy on Nd (44% on Nd1 and 33% on Nd2) and 19% on O. Under 40 cm⁻¹ the fit can be off by tens of cm⁻¹, and can hide a weak instability. A mode can be low because its atoms are heavy, so these shares needn't show which atom is held most loosely.", "At 600 K its phonons are strongly damped. Heat then also shifts their frequencies, which is left out, and can change the value by a third or more.", "A separate calculation of its harmonic spectrum, by frozen waves, found no imaginary mode at its own wavevectors.", "The remaining notes are on the crystal's structure and ground state.", "The crystal lies 6 meV per atom above another structure of this formula, a measured one (COD 7209470) in space group Pnma."]}, "run_times": {"this_property": ["Drawing of randomly displaced supercells: 4 s on 4 vCPUs (Intel Xeon).", "Our DFT code, r²SCAN single point, 118 runs: from 7 s (80 atoms, 4 k-points) to 29 s (100 atoms, 2×2×2 k-mesh) on 16 vCPUs (AMD EPYC), summing to 26 min.", "Our DFT code, r²SCAN single point, 28 runs (60 atoms, 4 k-points): 20 to 26 s each on 4 vCPUs (AMD EPYC), summing to 11 min.", "Our DFT code, r²SCAN DFPT permittivity and Born charges with their ground state (20 atoms, 48 k-points): 76 s on 16 vCPUs (AMD EPYC).", "phono3py and FourPhonon, phonon Boltzmann transport with three-phonon scattering and randomly sampled four-phonon processes, after a fit of force constants to given forces (20 atoms, 343 three-phonon q-points): 17 min on 16 vCPUs (AMD EPYC).", "Together these used 13 vCPU-hours."]}}